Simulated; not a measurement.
{"material": "amorphous Zn₀.₉Hf₀.₁O₀.₆₇N₀.₂₉ on Si", "family": "amorphous insulators on silicon, germanium and other cubic channels", "design": {"channel": "Si", "host": "Zn", "guest": "Hf", "share": 0.1, "nitrogen": 0.3}, "what": "one periodic stack of amorphous Zn₀.₉Hf₀.₁O₀.₆₇N₀.₂₉ and Si(001), with two interfaces", "formula": "Hf8Zn73N28O63Si88", "method": "A stack is periodic, with two abrupt interfaces on Si(001), and has no native oxide, interlayer, hydrogen or fixed charge. The insulator has just enough extra anions to take the electrons of the faces' cut bonds. The insulator was melted and quenched between the faces by the learned potential PET-MAD, with every mass set to 25 u, under restraints that keep the channel whole, its back bonds free of anions, the anions apart and the film unpolarised. Then r²SCAN relaxed it for up to about eight steps at one k-point, with the channel's inner planes held, and lined up the two sides by the potentials at their atoms. The insulator's edges are medians over 6 cells of the glass alone, which PET-MAD quenched and r²SCAN relaxed. They are from PBE0 with 1/ε∞ of exact exchange, in one snapshot of PET-MAD's zero-point and 300 K vibrations. The channel's edges are HSE06's at r²SCAN's lattice, with the valence edge raised as spin–orbit coupling raises r²SCAN's. The code is our DFT code, but for the channel's lattice and spin–orbit shift and the glass's ε∞, which are VASP's.", "check_against_measurements": {"summary": "This method failed its check, against internal photoemission from one group on 12 channels and photoemission from seven groups on silicon. Between channels, a change in the insulator's conduction edge over the channel's valence edge was 0.68 eV off (root mean square), where 0.5 was allowed and predicting no change gives 0.70. A change of insulator was 0.69 eV off for electrons, against 0.64, and 0.87 for holes, against 0.92. Without silica, both were about twice as far off as predicting no change. Against internal photoemission, the conduction edges of insulators other than silica lay 0.5 eV too low on silicon, on average, and 0.5 eV too high on germanium. Barriers for holes were 0.7 eV too high on average, and Al₂O₃'s and HfO₂'s on silicon 0.9 to 2.3 eV too high. Nine of the alloy channels weren't compared, SiGe among them. The channel's gap, which the barrier for electrons subtracts, is unchecked, as are the density, the permittivity and the bonds.", "properties": {}}, "caveats": ["The potential feels no long-range field, and it sets where the ions near the interface end up, and so the interface's dipole. Melting eight pairs again in r²SCAN moved their mean barriers by up to 0.7 eV, and the standard errors leave that out.", "A stack has a gap if r²SCAN gives it over 0.3 eV at its one k-point. The others are averaged in, and the mean is unsound if they are the majority.", "By our own rule, a cell is partly crystallised if its cations' strongest Bragg peak is over half a perfect crystal's. Glassy ones have 0.15 to 0.4 of it, and some lie between.", "The hybrid's gaps of these glasses can miss those of real films by about 2 eV either way. Silica's is 9.9 eV against a measured 8.9 (Afanas'ev and Stesmans, 2000)."], "this_stack": {"electron_barrier_ev": null, "hole_barrier_ev": null, "r2scan_gap_at_one_k_point_ev": 0.126}, "mean_of_all_stacks": {"electron_barrier_ev": null, "hole_barrier_ev": null, "percent_with_a_gap": 0.0}, "partly_crystallised": false, "strongest_bragg_peak_of_the_cations": 0.138, "mean_atom_of_the_channel_faces": {"bonds_to_insulator_anions": 2.062, "bonds_to_insulator_cations": 0.188, "bonds_along_the_face": 0.0, "share_with_under_four_bonds": 0.0}, "largest_force_left_ev_angstrom": 0.062, "quench_ps": 15.9, "structure_from_learned_potential": {"lattice_angstrom": [[10.88, 0.0, 0.0], [0.0, 10.88, 0.0], [0.0, 0.0, 34.526]], "sites_fractional": [["Si", 0.9784, 0.9853, 0.394], ["Si", 0.2777, 0.2735, 0.391], ["Si", 0.999, 0.4735, 0.3991], ["Si", 0.2788, 0.7763, 0.3918], ["Si", 0.4876, 0.9961, 0.393], ["Si", 0.7807, 0.2702, 0.3969], ["Si", 0.4816, 0.4921, 0.4001], ["Si", 0.7608, 0.7871, 0.3943], ["Si", 0.1303, 0.3782, 0.3535], ["Si", 0.3833, 0.1326, 0.3531], ["Si", 0.1263, 0.8785, 0.3558], ["Si", 0.3818, 0.6271, 0.3549], ["Si", 0.6278, 0.3797, 0.3606], ["Si", 0.8787, 0.1306, 0.3542], ["Si", 0.626, 0.8869, 0.3524], ["Si", 0.8784, 0.6265, 0.3618], ["Si", 0.0042, 0.2524, 0.3148], ["Si", 0.2509, 0.0043, 0.3159], ["Si", 0.9998, 0.7487, 0.3176], ["Si", 0.2536, 0.5056, 0.3151], ["Si", 0.509, 0.2583, 0.316], ["Si", 0.7537, 0.0072, 0.3142], ["Si", 0.5042, 0.7524, 0.315], ["Si", 0.7524, 0.5038, 0.3189], ["Si", 0.125, 0.125, 0.2757], ["Si", 0.375, 0.375, 0.2757], ["Si", 0.125, 0.625, 0.2757], ["Si", 0.375, 0.875, 0.2757], ["Si", 0.625, 0.125, 0.2757], ["Si", 0.875, 0.375, 0.2757], ["Si", 0.625, 0.625, 0.2757], ["Si", 0.875, 0.875, 0.2757], ["Si", 0.0, 0.0, 0.2363], ["Si", 0.25, 0.25, 0.2363], ["Si", 0.0, 0.5, 0.2363], ["Si", 0.25, 0.75, 0.2363], ["Si", 0.5, 0.0, 0.2363], ["Si", 0.75, 0.25, 0.2363], ["Si", 0.5, 0.5, 0.2363], ["Si", 0.75, 0.75, 0.2363], ["Si", 0.125, 0.375, 0.1969], ["Si", 0.375, 0.125, 0.1969], ["Si", 0.125, 0.875, 0.1969], ["Si", 0.375, 0.625, 0.1969], ["Si", 0.625, 0.375, 0.1969], ["Si", 0.875, 0.125, 0.1969], ["Si", 0.625, 0.875, 0.1969], ["Si", 0.875, 0.625, 0.1969], ["Si", 0.0, 0.25, 0.1576], ["Si", 0.25, 0.0, 0.1576], ["Si", 0.0, 0.75, 0.1576], ["Si", 0.25, 0.5, 0.1576], ["Si", 0.5, 0.25, 0.1576], ["Si", 0.75, 0.0, 0.1576], ["Si", 0.5, 0.75, 0.1576], ["Si", 0.75, 0.5, 0.1576], ["Si", 0.125, 0.125, 0.1182], ["Si", 0.375, 0.375, 0.1182], ["Si", 0.125, 0.625, 0.1182], ["Si", 0.375, 0.875, 0.1182], ["Si", 0.625, 0.125, 0.1182], ["Si", 0.875, 0.375, 0.1182], ["Si", 0.625, 0.625, 0.1182], ["Si", 0.875, 0.875, 0.1182], ["Si", 0.0052, 0.9982, 0.0779], ["Si", 0.2455, 0.2502, 0.0792], ["Si", 0.9988, 0.5031, 0.0777], ["Si", 0.2544, 0.7424, 0.0791], ["Si", 0.4989, 0.999, 0.0768], ["Si", 0.7472, 0.2479, 0.0784], ["Si", 0.5028, 0.4949, 0.0791], ["Si", 0.7491, 0.7477, 0.0767], ["Si", 0.1195, 0.3714, 0.0395], ["Si", 0.3631, 0.1227, 0.0397], ["Si", 0.1345, 0.8668, 0.0397], ["Si", 0.3746, 0.6119, 0.0395], ["Si", 0.6154, 0.3638, 0.038], ["Si", 0.8701, 0.1199, 0.0397], ["Si", 0.615, 0.8644, 0.0358], ["Si", 0.8715, 0.6182, 0.0354], ["Si", 0.9688, 0.27, 0.0019], ["Si", 0.2778, 0.9711, 0.9989], ["Si", 0.9779, 0.778, 0.0008], ["Si", 0.261, 0.4741, 0.0], ["Si", 0.4591, 0.2614, 0.9982], ["Si", 0.7615, 0.9776, 0.0004], ["Si", 0.518, 0.7031, 0.997], ["Si", 0.7412, 0.4821, 0.9974], ["O", 0.2515, 0.1914, 0.9017], ["O", 0.8626, 0.4014, 0.5243], ["O", 0.7099, 0.024, 0.9585], ["Zn", 0.1391, 0.6296, 0.4666], ["N", 0.9468, 0.8539, 0.5569], ["Zn", 0.5709, 0.1031, 0.7571], ["Zn", 0.5594, 0.951, 0.6149], ["O", 0.8754, 0.8838, 0.9919], ["Zn", 0.8099, 0.5601, 0.5465], ["O", 0.0179, 0.6199, 0.6823], ["N", 0.2444, 0.7329, 0.4387], ["O", 0.541, 0.0514, 0.4341], ["O", 0.6006, 0.8585, 0.8099], ["Zn", 0.415, 0.4367, 0.8451], ["Zn", 0.0611, 0.5242, 0.5899], ["Zn", 0.8065, 0.479, 0.6241], ["O", 0.8277, 0.6362, 0.8172], ["O", 0.6531, 0.2596, 0.6608], ["Zn", 0.8234, 0.116, 0.717], ["O", 0.8855, 0.375, 0.4093], ["O", 0.2249, 0.4478, 0.6808], ["Hf", 0.1777, 0.1255, 0.8495], ["Zn", 0.7985, 0.1849, 0.6256], ["Zn", 0.3354, 0.6848, 0.5379], ["Hf", 0.3838, 0.8266, 0.7131], ["Zn", 0.0548, 0.4555, 0.6636], ["O", 0.6454, 0.4529, 0.753], ["O", 0.4719, 0.6812, 0.951], ["Zn", 0.6622, 0.6355, 0.4687], ["O", 0.6951, 0.6535, 0.8856], ["O", 0.7838, 0.7295, 0.7409], ["Zn", 0.0492, 0.7414, 0.6386], ["O", 0.3619, 0.7569, 0.8202], ["N", 0.0228, 0.9573, 0.7318], ["N", 0.6617, 0.8712, 0.581], ["Zn", 0.2326, 0.27, 0.7], ["O", 0.752, 0.2105, 0.4389], ["O", 0.233, 0.008, 0.4932], ["O", 0.8835, 0.8089, 0.6528], ["Zn", 0.7372, 0.5832, 0.7743], ["Zn", 0.4315, 0.2702, 0.5397], ["O", 0.3529, 0.8365, 0.5741], ["N", 0.1279, 0.3075, 0.8396], ["Hf", 0.1849, 0.402, 0.7912], ["N", 0.6293, 0.1728, 0.8078], ["Zn", 0.4831, 0.3784, 0.7567], ["Zn", 0.8464, 0.6736, 0.6898], ["N", 0.8068, 0.9451, 0.8606], ["N", 0.4128, 0.3489, 0.5944], ["Zn", 0.9939, 0.2744, 0.5496], ["N", 0.8327, 0.2779, 0.7366], ["O", 0.6856, 0.7765, 0.4352], ["Zn", 0.6647, 0.0367, 0.5488], ["O", 0.2623, 0.0779, 0.5759], ["O", 0.903, 0.6053, 0.5936], ["Zn", 0.631, 0.8327, 0.7527], ["Zn", 0.6115, 0.1695, 0.4724], ["O", 0.6443, 0.616, 0.9919], ["O", 0.1786, 0.0005, 0.9642], ["O", 0.1945, 0.5555, 0.9659], ["Zn", 0.1267, 0.8397, 0.7598], ["Zn", 0.984, 0.9483, 0.6756], ["O", 0.5789, 0.312, 0.5055], ["O", 0.4507, 0.5975, 0.634], ["Hf", 0.3545, 0.975, 0.535], ["Zn", 0.7289, 0.3042, 0.782], ["O", 0.0936, 0.0018, 0.8867], ["N", 0.1242, 0.3711, 0.573], ["O", 0.9555, 0.1568, 0.591], ["Zn", 0.0645, 0.7405, 0.5451], ["N", 0.1721, 0.2488, 0.753], ["O", 0.3106, 0.472, 0.8949], ["Zn", 0.8921, 0.3521, 0.927], ["Zn", 0.6487, 0.2738, 0.9401], ["N", 0.0668, 0.4815, 0.4452], ["Zn", 0.1307, 0.872, 0.9278], ["N", 0.4518, 0.2209, 0.7316], ["Hf", 0.267, 0.0197, 0.6306], ["N", 0.3708, 0.4616, 0.7916], ["Zn", 0.8235, 0.8671, 0.5176], ["Zn", 0.3469, 0.6315, 0.7787], ["N", 0.969, 0.4885, 0.9007], ["Zn", 0.4241, 0.9203, 0.8087], ["Zn", 0.1282, 0.1253, 0.4685], ["Zn", 0.9718, 0.9312, 0.8413], ["O", 0.7034, 0.4454, 0.9495], ["N", 0.5072, 0.3141, 0.8744], ["O", 0.7275, 0.9943, 0.7475], ["N", 0.0565, 0.5092, 0.7621], ["O", 0.4861, 0.0956, 0.5337], ["O", 0.4502, 0.9506, 0.7496], ["Zn", 0.318, 0.6238, 0.9296], ["Zn", 0.3244, 0.1547, 0.7672], ["N", 0.3592, 0.3706, 0.978], ["Zn", 0.7117, 0.3233, 0.5439], ["N", 0.3349, 0.0758, 0.8195], ["Zn", 0.8778, 0.8752, 0.7476], ["Zn", 0.9531, 0.3817, 0.4768], ["N", 0.4907, 0.6051, 0.5359], ["O", 0.8744, 0.881, 0.403], ["Zn", 0.4902, 0.4713, 0.4956], ["Hf", 0.6625, 0.8216, 0.8641], ["O", 0.4006, 0.916, 0.9788], ["Zn", 0.06, 0.1102, 0.7577], ["Zn", 0.5102, 0.1724, 0.6828], ["Zn", 0.5946, 0.7405, 0.5496], ["N", 0.2045, 0.1817, 0.6521], ["N", 0.501, 0.1923, 0.9542], ["N", 0.3801, 0.8911, 0.4043], ["Zn", 0.9597, 0.3827, 0.7448], ["O", 0.1623, 0.5636, 0.8322], ["Zn", 0.5115, 0.5065, 0.5823], ["Zn", 0.8665, 0.0988, 0.4716], ["Zn", 0.298, 0.9087, 0.4538], ["O", 0.7773, 0.224, 0.9046], ["O", 0.4631, 0.0651, 0.6396], ["O", 0.6876, 0.4604, 0.5824], ["N", 0.1741, 0.6352, 0.5218], ["N", 0.7334, 0.0077, 0.4967], ["Hf", 0.3783, 0.3069, 0.9194], ["N", 0.2546, 0.7258, 0.7399], ["O", 0.3269, 0.3813, 0.5021], ["Zn", 0.4729, 0.1752, 0.8376], ["Zn", 0.8256, 0.8056, 0.5989], ["Zn", 0.0379, 0.5891, 0.9389], ["Zn", 0.6248, 0.5988, 0.9318], ["Zn", 0.5748, 0.615, 0.6725], ["O", 0.9233, 0.3584, 0.6466], ["Zn", 0.4123, 0.6969, 0.4575], ["O", 0.8125, 0.3673, 0.8317], ["Zn", 0.2091, 0.4636, 0.535], ["Zn", 0.7313, 0.3747, 0.6998], ["O", 0.6864, 0.1851, 0.5814], ["Zn", 0.7248, 0.0305, 0.8179], ["O", 0.0058, 0.2343, 0.9569], ["O", 0.2172, 0.7439, 0.9017], ["O", 0.9953, 0.212, 0.4946], ["Zn", 0.8421, 0.546, 0.8649], ["Zn", 0.6075, 0.9138, 0.4675], ["O", 0.863, 0.3725, 0.9908], ["Zn", 0.028, 0.2033, 0.6433], ["O", 0.2187, 0.2267, 0.4319], ["Zn", 0.555, 0.2632, 0.6126], ["Zn", 0.3287, 0.7267, 0.6197], ["Zn", 0.1176, 0.1294, 0.9336], ["O", 0.4495, 0.8504, 0.4926], ["Zn", 0.9539, 0.2696, 0.8308], ["Zn", 0.1487, 0.5954, 0.7202], ["O", 0.7488, 0.6915, 0.5132], ["Zn", 0.5186, 0.0053, 0.9461], ["O", 0.027, 0.7531, 0.9565], ["O", 0.7316, 0.5401, 0.6732], ["Zn", 0.0029, 0.994, 0.583], ["O", 0.0169, 0.0985, 0.8154], ["Zn", 0.2233, 0.3891, 0.4573], ["Zn", 0.3358, 0.4557, 0.6375], ["Hf", 0.2019, 0.7318, 0.8451], ["O", 0.5641, 0.9209, 0.8976], ["O", 0.101, 0.9322, 0.6303], ["O", 0.888, 0.0969, 0.6657], ["O", 0.0055, 0.0421, 0.4365], ["N", 0.0649, 0.808, 0.8127], ["Zn", 0.7744, 0.0425, 0.9065], ["O", 0.3686, 0.3876, 0.4092], ["O", 0.1717, 0.6488, 0.6123], ["Zn", 0.2417, 0.2666, 0.5994], ["N", 0.5198, 0.5572, 0.4447], ["Zn", 0.1272, 0.4454, 0.8771], ["Zn", 0.6787, 0.2863, 0.859], ["O", 0.5349, 0.7293, 0.7127], ["O", 0.3302, 0.8609, 0.6596], ["Zn", 0.9933, 0.6399, 0.7973]]}, "structure_after_r2scan": {"lattice_angstrom": [[10.88, 0.0, 0.0], [0.0, 10.88, 0.0], [0.0, 0.0, 34.526]], "sites_fractional": [["Si", 0.9753, 0.9815, 0.3931], ["Si", 0.2762, 0.272, 0.3908], ["Si", 0.9982, 0.4723, 0.3985], ["Si", 0.2752, 0.7748, 0.39], ["Si", 0.4856, 0.9918, 0.3927], ["Si", 0.7797, 0.2689, 0.3959], ["Si", 0.4802, 0.4889, 0.3984], ["Si", 0.7593, 0.7835, 0.3933], ["Si", 0.1288, 0.3761, 0.3535], ["Si", 0.381, 0.1297, 0.3535], ["Si", 0.1247, 0.8788, 0.355], ["Si", 0.3799, 0.6252, 0.3543], ["Si", 0.6268, 0.3775, 0.3601], ["Si", 0.8774, 0.1287, 0.354], ["Si", 0.6251, 0.8848, 0.3523], ["Si", 0.8776, 0.6243, 0.3617], ["Si", 0.0031, 0.2508, 0.3145], ["Si", 0.25, 0.0036, 0.3153], ["Si", 0.9985, 0.7479, 0.3172], ["Si", 0.2522, 0.5033, 0.3147], ["Si", 0.5069, 0.2556, 0.3158], ["Si", 0.7523, 0.0055, 0.3139], ["Si", 0.5031, 0.7513, 0.3147], ["Si", 0.7523, 0.5023, 0.3184], ["Si", 0.125, 0.125, 0.2757], ["Si", 0.375, 0.375, 0.2757], ["Si", 0.125, 0.625, 0.2757], ["Si", 0.375, 0.875, 0.2757], ["Si", 0.625, 0.125, 0.2757], ["Si", 0.875, 0.375, 0.2757], ["Si", 0.625, 0.625, 0.2757], ["Si", 0.875, 0.875, 0.2757], ["Si", 0.0, 0.0, 0.2363], ["Si", 0.25, 0.25, 0.2363], ["Si", 0.0, 0.5, 0.2363], ["Si", 0.25, 0.75, 0.2363], ["Si", 0.5, 0.0, 0.2363], ["Si", 0.75, 0.25, 0.2363], ["Si", 0.5, 0.5, 0.2363], ["Si", 0.75, 0.75, 0.2363], ["Si", 0.125, 0.375, 0.1969], ["Si", 0.375, 0.125, 0.1969], ["Si", 0.125, 0.875, 0.1969], ["Si", 0.375, 0.625, 0.1969], ["Si", 0.625, 0.375, 0.1969], ["Si", 0.875, 0.125, 0.1969], ["Si", 0.625, 0.875, 0.1969], ["Si", 0.875, 0.625, 0.1969], ["Si", 0.0, 0.25, 0.1576], ["Si", 0.25, 0.0, 0.1576], ["Si", 0.0, 0.75, 0.1576], ["Si", 0.25, 0.5, 0.1576], ["Si", 0.5, 0.25, 0.1576], ["Si", 0.75, 0.0, 0.1576], ["Si", 0.5, 0.75, 0.1576], ["Si", 0.75, 0.5, 0.1576], ["Si", 0.125, 0.125, 0.1182], ["Si", 0.375, 0.375, 0.1182], ["Si", 0.125, 0.625, 0.1182], ["Si", 0.375, 0.875, 0.1182], ["Si", 0.625, 0.125, 0.1182], ["Si", 0.875, 0.375, 0.1182], ["Si", 0.625, 0.625, 0.1182], ["Si", 0.875, 0.875, 0.1182], ["Si", 0.0051, 0.9994, 0.0781], ["Si", 0.2457, 0.2507, 0.0795], ["Si", 0.9989, 0.5035, 0.078], ["Si", 0.2532, 0.744, 0.0791], ["Si", 0.4982, 0.9998, 0.0772], ["Si", 0.7471, 0.2491, 0.0785], ["Si", 0.5019, 0.4958, 0.0791], ["Si", 0.7485, 0.749, 0.077], ["Si", 0.1204, 0.3729, 0.0397], ["Si", 0.365, 0.1256, 0.0398], ["Si", 0.134, 0.8692, 0.0396], ["Si", 0.3736, 0.6139, 0.0396], ["Si", 0.6158, 0.3657, 0.0379], ["Si", 0.8715, 0.1226, 0.0396], ["Si", 0.6141, 0.8672, 0.0363], ["Si", 0.8726, 0.6206, 0.036], ["Si", 0.9695, 0.2737, 0.0021], ["Si", 0.2776, 0.9757, 0.9994], ["Si", 0.9771, 0.7805, 0.0016], ["Si", 0.2615, 0.4762, 0.0004], ["Si", 0.4603, 0.2646, 0.9983], ["Si", 0.7617, 0.9799, 0.0016], ["Si", 0.519, 0.7057, 0.9981], ["Si", 0.7416, 0.4865, 0.9982], ["O", 0.2534, 0.1991, 0.9012], ["O", 0.8586, 0.4016, 0.522], ["O", 0.7091, 0.0284, 0.9597], ["Zn", 0.1379, 0.626, 0.4654], ["N", 0.9557, 0.8584, 0.5559], ["Zn", 0.5707, 0.108, 0.7547], ["Zn", 0.5544, 0.9434, 0.6156], ["O", 0.8729, 0.8843, 0.9916], ["Zn", 0.8233, 0.5628, 0.5418], ["O", 0.0161, 0.6462, 0.687], ["N", 0.238, 0.7311, 0.4368], ["O", 0.5364, 0.0478, 0.4344], ["O", 0.6018, 0.8679, 0.8085], ["Zn", 0.4139, 0.4434, 0.8449], ["Zn", 0.0438, 0.5045, 0.5916], ["Zn", 0.8109, 0.483, 0.6253], ["O", 0.8213, 0.6481, 0.8182], ["O", 0.6477, 0.2596, 0.6678], ["Zn", 0.7809, 0.1509, 0.7017], ["O", 0.8841, 0.3737, 0.4101], ["O", 0.2531, 0.445, 0.6823], ["Hf", 0.1782, 0.131, 0.8496], ["Zn", 0.8151, 0.1313, 0.6109], ["Zn", 0.3534, 0.6885, 0.5317], ["Hf", 0.3767, 0.8287, 0.7126], ["Zn", 0.0984, 0.5039, 0.6635], ["O", 0.6419, 0.4649, 0.7548], ["O", 0.4734, 0.6852, 0.9517], ["Zn", 0.6593, 0.633, 0.4684], ["O", 0.6934, 0.6609, 0.8859], ["O", 0.7763, 0.748, 0.7405], ["Zn", 0.0476, 0.7536, 0.6399], ["O", 0.3667, 0.765, 0.8223], ["N", 0.0165, 0.9705, 0.7312], ["N", 0.6614, 0.8695, 0.5813], ["Zn", 0.2257, 0.2719, 0.6991], ["O", 0.7512, 0.2096, 0.4383], ["O", 0.2252, 0.0037, 0.4932], ["O", 0.8771, 0.8212, 0.6519], ["Zn", 0.7323, 0.6016, 0.774], ["Zn", 0.4322, 0.2667, 0.5405], ["O", 0.3508, 0.8276, 0.5746], ["N", 0.1313, 0.3157, 0.8395], ["Hf", 0.1813, 0.4119, 0.791], ["N", 0.629, 0.176, 0.8051], ["Zn", 0.4776, 0.3859, 0.7557], ["Zn", 0.8397, 0.6898, 0.6897], ["N", 0.8056, 0.9533, 0.863], ["N", 0.4222, 0.3396, 0.5957], ["Zn", 0.0072, 0.2721, 0.5442], ["N", 0.8282, 0.2873, 0.7345], ["O", 0.6829, 0.7726, 0.4344], ["Zn", 0.651, 0.0278, 0.5461], ["O", 0.2355, 0.0566, 0.5749], ["O", 0.8946, 0.6077, 0.5906], ["Zn", 0.6213, 0.8468, 0.7503], ["Zn", 0.6072, 0.17, 0.4695], ["O", 0.6481, 0.623, 0.9924], ["O", 0.1776, 0.0057, 0.9647], ["O", 0.1948, 0.5571, 0.966], ["Zn", 0.117, 0.8606, 0.7623], ["Zn", 0.9814, 0.9659, 0.6749], ["O", 0.5781, 0.3036, 0.5057], ["O", 0.4517, 0.5973, 0.6312], ["Hf", 0.3466, 0.9641, 0.5344], ["Zn", 0.7303, 0.3096, 0.7819], ["O", 0.0956, 0.008, 0.8869], ["N", 0.1312, 0.369, 0.5696], ["O", 0.9723, 0.1553, 0.5858], ["Zn", 0.0705, 0.7416, 0.5433], ["N", 0.1663, 0.2591, 0.7526], ["O", 0.3132, 0.4781, 0.8952], ["Zn", 0.895, 0.3602, 0.9275], ["Zn", 0.6552, 0.2754, 0.9439], ["N", 0.0647, 0.4778, 0.4451], ["Zn", 0.1298, 0.8767, 0.929], ["N", 0.4476, 0.2266, 0.7319], ["Hf", 0.263, 0.0173, 0.631], ["N", 0.368, 0.4696, 0.7916], ["Zn", 0.8305, 0.87, 0.5165], ["Zn", 0.3483, 0.6412, 0.78], ["N", 0.9695, 0.4954, 0.9], ["Zn", 0.425, 0.9291, 0.8079], ["Zn", 0.1251, 0.1217, 0.4664], ["Zn", 0.9695, 0.9399, 0.8427], ["O", 0.7032, 0.4513, 0.95], ["N", 0.5087, 0.3207, 0.8733], ["O", 0.706, 0.007, 0.7306], ["N", 0.0445, 0.5186, 0.7653], ["O", 0.473, 0.0881, 0.5379], ["O", 0.4468, 0.9537, 0.7481], ["Zn", 0.3189, 0.6299, 0.931], ["Zn", 0.3189, 0.1646, 0.7673], ["N", 0.3605, 0.3736, 0.9784], ["Zn", 0.7136, 0.3208, 0.5432], ["N", 0.335, 0.084, 0.8189], ["Zn", 0.8564, 0.9101, 0.7414], ["Zn", 0.9424, 0.3737, 0.4726], ["N", 0.5048, 0.5982, 0.5341], ["O", 0.8722, 0.8771, 0.4033], ["Zn", 0.4899, 0.4649, 0.4927], ["Hf", 0.6596, 0.8281, 0.863], ["O", 0.3995, 0.9198, 0.9788], ["Zn", 0.0475, 0.1252, 0.7571], ["Zn", 0.4934, 0.1743, 0.6814], ["Zn", 0.6027, 0.7354, 0.5499], ["N", 0.2009, 0.1824, 0.6506], ["N", 0.5026, 0.1967, 0.9538], ["N", 0.3846, 0.8801, 0.4058], ["Zn", 0.9522, 0.3961, 0.7425], ["O", 0.1649, 0.5735, 0.8322], ["Zn", 0.5119, 0.5024, 0.5805], ["Zn", 0.8613, 0.0918, 0.4696], ["Zn", 0.287, 0.9034, 0.4533], ["O", 0.7797, 0.2314, 0.9059], ["O", 0.455, 0.0505, 0.6424], ["O", 0.682, 0.4308, 0.5896], ["N", 0.1854, 0.6423, 0.5204], ["N", 0.7288, 0.0016, 0.4956], ["Hf", 0.3812, 0.3131, 0.9195], ["N", 0.2499, 0.7422, 0.7444], ["O", 0.3289, 0.3791, 0.5024], ["Zn", 0.4752, 0.1832, 0.8369], ["Zn", 0.8313, 0.8118, 0.5971], ["Zn", 0.0392, 0.5933, 0.9392], ["Zn", 0.6262, 0.6054, 0.9326], ["Zn", 0.57, 0.6221, 0.6707], ["O", 0.9675, 0.402, 0.6417], ["Zn", 0.4133, 0.6996, 0.4497], ["O", 0.8124, 0.3716, 0.8315], ["Zn", 0.2144, 0.4742, 0.5352], ["Zn", 0.7167, 0.3963, 0.7033], ["O", 0.6863, 0.1741, 0.5789], ["Zn", 0.7247, 0.0547, 0.8265], ["O", 0.0088, 0.2401, 0.9568], ["O", 0.2162, 0.7481, 0.9026], ["O", 0.9896, 0.2083, 0.4919], ["Zn", 0.8412, 0.5578, 0.8659], ["Zn", 0.6043, 0.9086, 0.4659], ["O", 0.8647, 0.3772, 0.9901], ["Zn", 0.0267, 0.2305, 0.6387], ["O", 0.2207, 0.2244, 0.4323], ["Zn", 0.586, 0.2838, 0.6148], ["Zn", 0.3165, 0.7162, 0.6186], ["Zn", 0.1212, 0.1353, 0.9338], ["O", 0.4418, 0.8445, 0.494], ["Zn", 0.9574, 0.2799, 0.8319], ["Zn", 0.1253, 0.6289, 0.7296], ["O", 0.7546, 0.6927, 0.5112], ["Zn", 0.5168, 0.0099, 0.9459], ["O", 0.0268, 0.7563, 0.9571], ["O", 0.7298, 0.5514, 0.6727], ["Zn", 0.0445, 0.9965, 0.5767], ["O", 0.015, 0.108, 0.8162], ["Zn", 0.2215, 0.3867, 0.4579], ["Zn", 0.3571, 0.4418, 0.6391], ["Hf", 0.205, 0.7406, 0.8461], ["O", 0.5607, 0.9276, 0.8963], ["O", 0.0977, 0.9295, 0.6317], ["O", 0.8904, 0.1136, 0.6594], ["O", 0.0026, 0.035, 0.4362], ["N", 0.0655, 0.8188, 0.8151], ["Zn", 0.7794, 0.0488, 0.9094], ["O", 0.368, 0.3855, 0.4087], ["O", 0.1577, 0.6302, 0.6188], ["Zn", 0.2454, 0.2705, 0.5994], ["N", 0.5193, 0.5547, 0.4431], ["Zn", 0.1303, 0.4541, 0.8774], ["Zn", 0.6811, 0.3046, 0.8621], ["O", 0.5231, 0.7255, 0.7129], ["O", 0.3155, 0.8517, 0.6595], ["Zn", 0.9884, 0.6554, 0.8003]]}, "definitions": "The barrier for holes is the channel's valence edge less the insulator's, and that for electrons is the insulator's conduction edge less the channel's. By our own rule, the glass's valence edge passes over one filled level for every 20 anions, which in oxides usually puts it 0.2 to 0.7 eV under the highest, and with nitrogen can put it further. Its conduction edge passes over up to as many empty levels that are spread over fewer than ten atoms.", "notes_on_the_results": {"why_null": "Most of this design's stacks have no gap, so charge can cross their interfaces and pin the line-up. The mean barriers are left null, as are those of each stack with no gap."}, "run_times": ["r²SCAN and HSE06 on the channel's crystal in our DFT code (8 atoms): 26 s on 16 vCPUs (Intel Xeon).", "melt, quench and vibrations of the glass with PET-MAD, 6 runs (137 atoms): 4,224 to 4,928 s each on 4 vCPUs (AMD EPYC).", "r²SCAN relaxation of the glass in our DFT code, 6 runs (137 atoms): 368 to 1,154 s each on 16 vCPUs (AMD EPYC, Intel Xeon).", "levels of the glass in our DFT code, once with HSE06 and twice with dielectric-dependent PBE0, 6 runs (137 atoms): 830 to 1,463 s each on 16 vCPUs (AMD EPYC, Intel Xeon).", "melt and quench of the insulator on the channel with PET-MAD, 10 runs (260 atoms): 600 to 1,435 s each on 16 vCPUs (AMD EPYC, Intel Xeon).", "r²SCAN relaxation of the stack in our DFT code, 10 runs (260 atoms): 284 to 438 s each on 16 vCPUs (AMD EPYC, Intel Xeon)."]}